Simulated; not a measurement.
{"film": "amorphous SiO₂ of ordinary density, built by bond switching", "gas": "HBr", "bond": "Si–O", "reaction": "Si–O + HBr → Si–Br + H–O", "method": "Plane-wave PAW DFT in VASP 6.6.1, at Γ, in fixed periodic cells with one molecule and no spin. The learned potential PET-MAD, with D3(BJ), proposed paths from each bond's roomiest sides, chose the bonds that DFT repeats, and chose the optimiser's steps. r²SCAN+rVV10 converged every minimum and saddle on its own forces at 400 eV, and relaxed down both sides of each saddle. Vibrations, and the energies that an outcome or a doubt quotes, are also at those settings. The other energies are single points at those structures, at 600 eV and with harder PAW datasets for most non-metals, in r²SCAN+rVV10, r²SCAN, rev-vdW-DF2 and PBE0-D3(BJ), of which the last three may prefer other structures. The top and the products were also tried as a triplet and with opposed spins, in r²SCAN+rVV10.", "cells": "The film is modelled by 5 periodic cells, with no surface, which were chosen from 12 for a low energy and a wide gap. Each was built from chosen groups, with no dangling bond, by Wooten, Winer and Weaire's bond switching on our own rough springs, at a chosen 2.2 g/cm³, so its chemistry is assumed, and a deposited film has more defects. The learned potential PET-MAD-S 1.6 then relaxed each, with or without a brief anneal, and kept whichever of 50 or more local disturbances lowered it, and r²SCAN+rVV10 relaxed it to zero stress. This record uses 3 of them, with their atoms relaxed again in VASP.", "atoms_in_a_cell": {"Si": 36, "O": 72}, "check_against_measurements": "These reactions missed our check against the literature, which is thin, and covers only H₂O and H₂ at Si–O, Ge–O, Si–Si and Si–N. With zero-point energies, r²SCAN+rVV10's lowest energies of reaction were 0.5 to 1.6 eV under four measured enthalpies, in silica, a sodium silicate and amorphous silicon, with one sign right. That mean error of 1.1 eV, or 530% of their size, misses both our first mark of 35% and the looser 0.3 eV that replaced it. Looking afterwards, we found each measured value between our lowest and typical ones, so these quickly made cells' most strained bonds are probably weaker than those that such measurements see. Only two of three measured orders were right, as H₂ came out harder to free from silicon than from its nitride. Two barriers met their mark of 25% on average, which says little: H₂'s release from silicon was 36% too high, and SiO₂'s typical barrier for H₂O matched a value that a model only extrapolates from the growth of cracks.", "known_errors": "In 14 such reactions of small molecules, all four functionals put the top too low against CCSD(T), by 0.16 to 0.23 eV on average (12 to 18%). So their agreement doesn't bound the error, and a rate may be 10³ to 10⁴ times too high at 25 °C, though tunnelling would raise the true one. Their energies of reaction were 0.03 to 0.05 eV off (4 to 8%). At 26 bonds in films, none of them a sulphide or selenide, our second DFT code agreed in r²SCAN+rVV10 to about 0.01 eV (1 to 2%). So did a 2×2×2 mesh, but for In₂O₃ and silicon's Si–Si, where it was 0.05 to 0.08 eV higher (3 to 13%). The search can miss the molecule's lowest pose near a bond, which leaves a barrier too low. The rest is by the learned potential. In a cell twice as wide, tops moved by 0.05 eV on average (3%) and products by 0.08 eV (13%), mostly down. The choice of random bonds leaves a typical value unsure by about 0.2 eV (11% of a top, and 27% of an energy of reaction), and a lowest value depends on these cells' few most strained bonds. In eight cases of silicon's compounds with no metal, a search with twice the effort moved no lowest or median top or energy of reaction by over 0.07 eV (7% of their mean size).", "definitions": "The molecule H–Y splits across one of the film's bonds M–X, to give M–Y and X–H. Here M is Si, X is O, and Y is the molecule's Br. Energies over the free gas include the strain of making room in a cell of fixed volume, which a surface would spare, and which can outweigh the bonds' own energies in a dense film or for a large molecule. The molecule reacts alone, inside the film. A second molecule, a surface, a charge or a radical can lower the barrier greatly. Other reactions, as where H goes to an atom that isn't bonded to M, weren't searched, and may be easier or end lower. These products too may lie lower once they have moved further apart. The top is the path's highest saddle, and the barrier counts from the lowest minimum found before it, which is usually the intact molecule near the bond or bound to M. Its way through the film to that minimum isn't included, and may be the slower step. The potential also proposed other forms of the molecule and of the products near the path's two ends, and the ways between those and the path weren't followed. The energy of reaction is that of the products' lowest form found. Where the film relaxed lower once the gas was taken away, energies count from that. Rates are for one bond, by harmonic transition-state theory, with no tunnelling or back reaction. Only the molecule, M, X and X's own H vibrate, none more softly than 60 cm⁻¹. A prefactor goes with the barrier as given, and so holds the zero-point term. The rate at 1 bar is the rate once there times the chance that a molecule is there, in equilibrium with an ideal gas, and free energies have each gas at 1 bar. The film needn't last at these temperatures.", "search": "The cells have 432 such bonds. The potential searched 24 at random, and 24 more whose tops or products were their cell's lowest in a quicker look at the rest. At the random ones it found a saddle at 21 and products that didn't last at 3. Those counts aren't DFT's.", "summary_eV": {"the lowest top over the free gas": {"r²SCAN+rVV10": 0.58, "r²SCAN": 0.94, "rev-vdW-DF2": 0.68, "PBE0-D3(BJ)": 0.59, "note": "M and X stay bonded."}, "the barrier at the bond with the lowest top": {"r²SCAN+rVV10": 0.44, "r²SCAN": 0.44, "rev-vdW-DF2": 0.39, "PBE0-D3(BJ)": 0.45, "note": "M and X stay bonded."}, "the lowest energy of reaction": {"r²SCAN+rVV10": -0.12, "r²SCAN": 0.17, "rev-vdW-DF2": 0.03, "PBE0-D3(BJ)": -0.2}, "a typical top over the free gas": {"r²SCAN+rVV10": 1.97, "r²SCAN": 2.33, "rev-vdW-DF2": 2.04, "PBE0-D3(BJ)": 1.97, "note": "It's over 3 bonds. M and X stay bonded at 3 of them. A doubt at one of them: The path's stretches weren't all joined by saddles' own descents, so it may have a further hump."}, "a typical barrier": {"r²SCAN+rVV10": 1.46, "r²SCAN": 1.47, "rev-vdW-DF2": 1.42, "PBE0-D3(BJ)": 1.46, "note": "It's over 3 bonds. M and X stay bonded at 3 of them. A doubt at one of them: The path's stretches weren't all joined by saddles' own descents, so it may have a further hump."}, "a typical energy of reaction": {"r²SCAN+rVV10": 1.45, "r²SCAN": 1.81, "rev-vdW-DF2": 1.49, "PBE0-D3(BJ)": 1.41, "note": "It's over 3 bonds. M and X stay bonded at 3 of them."}}, "methods_agree_on": {"the sign of the lowest energy of reaction": false, "the sign of a typical energy of reaction": true, "the order of the bonds' tops": false, "the order of their energies of reaction": true}, "bonds": [{"cell": 2, "atoms_M_and_X": [11, 76], "chosen_for": "being typical", "outcome": "The path has one saddle. The barrier counts from another minimum of the molecule's, which lies 0.20 eV under the path's start. The products' lowest form is 0.14 eV under the path's own end. M and X stay bonded in the products.", "over_the_free_gas_and_the_bare_film_eV": {"before the top": {"r²SCAN+rVV10": 1.09, "r²SCAN": 1.45, "rev-vdW-DF2": 1.2, "PBE0-D3(BJ)": 1.09}, "top": {"r²SCAN+rVV10": 2.09, "r²SCAN": 2.45, "rev-vdW-DF2": 2.13, "PBE0-D3(BJ)": 2.1}, "products": {"r²SCAN+rVV10": 1.47, "r²SCAN": 1.82, "rev-vdW-DF2": 1.49, "PBE0-D3(BJ)": 1.39}}, "barrier_eV": {"r²SCAN+rVV10": 1.0, "r²SCAN": 1.01, "rev-vdW-DF2": 0.93, "PBE0-D3(BJ)": 1.0}, "r²SCAN+rVV10": {"zero-point_energies_to_add_eV": {"before the top": 0.08, "top": 0.09, "products": 0.15}, "top's_imaginary_wavenumber_with_the_rest_of_the_film_held_per_cm": 66, "bare_film": {"M's_neighbours_Å": "O 1.61, O 1.61, O 1.62, O 1.63", "X's_neighbours_Å": "Si 1.61, Si 1.62", "angles_at_X_from_M_degrees": [146], "distances_Å": {"M–X": 1.61}, "Bader_charges": {"M": 3.27, "X": -1.63}, "gap_at_Γ_eV": {"r²SCAN+rVV10": 6.28, "PBE0-D3(BJ)": 8.31}}, "before the top": {"distances_Å": {"M–X": 1.6, "M–Y": 3.19, "Y–H": 1.42, "X–H": 4.03}, "Bader_charges": {"M": 3.27, "X": -1.63, "Y": -0.07, "H": 0.12}, "Y's_neighbours_Å": "H 1.42", "gap_at_Γ_eV": {"r²SCAN+rVV10": 5.08, "PBE0-D3(BJ)": 6.82}}, "top": {"distances_Å": {"M–X": 1.78, "M–Y": 2.71, "Y–H": 1.8, "X–H": 1.07}, "Bader_charges": {"M": 3.2, "X": -1.54, "Y": -0.59, "H": 0.58}, "gap_at_Γ_eV": {"r²SCAN+rVV10": 4.72, "PBE0-D3(BJ)": 6.4}}, "products": {"distances_Å": {"M–X": 2.09, "M–Y": 2.24, "Y–H": 3.63, "X–H": 0.97}, "Bader_charges": {"M": 3.15, "X": -1.45, "Y": -0.66, "H": 0.64}, "Y's_neighbours_Å": "Si 2.24", "gap_at_Γ_eV": {"r²SCAN+rVV10": 5.07, "PBE0-D3(BJ)": 6.82}}, "atoms_about_M_at_the_top_Å": "Si(M) 0.00 0.00 0.00; O -0.32 0.12 -1.57; O -0.10 -1.54 0.48; O -1.24 0.64 0.87; O(X) 1.78 -0.08 -0.08; H(H) 1.88 0.94 -0.39; Br(Y) 1.07 2.49 0.03; Si -2.79 0.87 0.44; Si -1.24 -2.68 0.40; Si 3.12 -0.34 0.90; O 2.59 -0.54 2.40; O 3.76 -1.66 0.27; O -0.42 3.33 2.45; O 4.03 0.98 0.69; O 2.28 2.78 -2.64; O -1.25 4.39 0.11; O 0.99 5.28 1.07", "rates": {"25 °C": {"log10_prefactor_per_s": 12.3, "log10_rate_once_there_per_s": -4.6, "log10_rate_at_1_bar_per_s": -32.2, "its_range_over_the_methods": [-38.3, -32.2], "free_energy_of_reaction_eV": 2.07}, "400 °C": {"log10_prefactor_per_s": 12.3, "log10_rate_once_there_per_s": 4.8, "log10_rate_at_1_bar_per_s": -11.8, "its_range_over_the_methods": [-14.5, -11.8], "free_energy_of_reaction_eV": 2.66}, "900 °C": {"log10_prefactor_per_s": 12.3, "log10_rate_once_there_per_s": 8.0, "log10_rate_at_1_bar_per_s": -4.8, "its_range_over_the_methods": [-6.3, -4.8], "free_energy_of_reaction_eV": 3.42}}}}, {"cell": 2, "atoms_M_and_X": [21, 68], "chosen_for": "low products", "outcome": "The path has one saddle. With the rest of the film held, the reacting atoms have no unstable vibration at the top, so their softest stands in for it, and any rate is rougher.", "over_the_free_gas_and_the_bare_film_eV": {"before the top": {"r²SCAN+rVV10": -0.48, "r²SCAN": -0.19, "rev-vdW-DF2": -0.45, "PBE0-D3(BJ)": -0.5}, "top": {"r²SCAN+rVV10": 0.62, "r²SCAN": 0.92, "rev-vdW-DF2": 0.64, "PBE0-D3(BJ)": 0.6}, "products": {"r²SCAN+rVV10": -0.12, "r²SCAN": 0.17, "rev-vdW-DF2": 0.03, "PBE0-D3(BJ)": -0.2}}, "barrier_eV": {"r²SCAN+rVV10": 1.1, "r²SCAN": 1.1, "rev-vdW-DF2": 1.09, "PBE0-D3(BJ)": 1.1}, "r²SCAN+rVV10": {"zero-point_energies_to_add_eV": {"before the top": 0.04, "top": 0.08, "products": 0.13}, "bare_film": {"M's_neighbours_Å": "O 1.61, O 1.63, O 1.63, O 1.63", "X's_neighbours_Å": "Si 1.63, Si 1.63", "angles_at_X_from_M_degrees": [133], "distances_Å": {"M–X": 1.63}, "Bader_charges": {"M": 3.26, "X": -1.63}, "gap_at_Γ_eV": {"r²SCAN+rVV10": 6.28, "PBE0-D3(BJ)": 8.31}}, "before the top": {"distances_Å": {"M–X": 1.64, "M–Y": 4.14, "Y–H": 1.43, "X–H": 1.99}, "Bader_charges": {"M": 3.26, "X": -1.62, "Y": -0.18, "H": 0.18}, "Y's_neighbours_Å": "H 1.43", "gap_at_Γ_eV": {"r²SCAN+rVV10": 5.39, "PBE0-D3(BJ)": 7.08}}, "top": {"distances_Å": {"M–X": 1.83, "M–Y": 2.7, "Y–H": 1.92, "X–H": 1.05}, "Bader_charges": {"M": 3.17, "X": -1.54, "Y": -0.63, "H": 0.62}, "gap_at_Γ_eV": {"r²SCAN+rVV10": 4.61, "PBE0-D3(BJ)": 6.25}}, "products": {"distances_Å": {"M–X": 3.0, "M–Y": 2.22, "Y–H": 2.6, "X–H": 0.97}, "Bader_charges": {"M": 3.14, "X": -1.46, "Y": -0.68, "H": 0.65}, "Y's_neighbours_Å": "Si 2.22", "gap_at_Γ_eV": {"r²SCAN+rVV10": 5.66, "PBE0-D3(BJ)": 7.4}}, "atoms_about_M_at_the_top_Å": "Si(M) 0.00 0.00 0.00; O -0.46 -1.48 -0.42; O 0.32 0.98 -1.27; O -1.34 0.79 0.55; O(X) 0.59 -0.38 1.69; H(H) 1.54 -0.71 1.42; Br(Y) 2.61 -0.64 -0.17; Si -0.58 -2.25 -1.83; Si 0.49 0.54 3.11; O -1.05 1.04 3.11; O 1.65 1.61 2.90; O 0.87 -0.26 4.42", "rates": {"25 °C": {"log10_prefactor_per_s": 11.2, "log10_rate_once_there_per_s": -7.4, "log10_rate_at_1_bar_per_s": -7.5, "its_range_over_the_methods": [-11.9, -7.4], "free_energy_of_reaction_eV": 0.45}, "400 °C": {"log10_prefactor_per_s": 11.4, "log10_rate_once_there_per_s": 3.2, "log10_rate_at_1_bar_per_s": -0.3, "its_range_over_the_methods": [-2.5, -0.1], "free_energy_of_reaction_eV": 1.0}, "900 °C": {"log10_prefactor_per_s": 11.4, "log10_rate_once_there_per_s": 6.7, "log10_rate_at_1_bar_per_s": 2.1, "its_range_over_the_methods": [0.8, 2.2], "free_energy_of_reaction_eV": 1.69}}}}, {"cell": 2, "atoms_M_and_X": [27, 59], "chosen_for": "a low top", "outcome": "The path has one saddle. With the rest of the film held, the reacting atoms have no unstable vibration at the top, so their softest stands in for it, and any rate is rougher. M and X stay bonded in the products.", "over_the_free_gas_and_the_bare_film_eV": {"before the top": {"r²SCAN+rVV10": 0.14, "r²SCAN": 0.49, "rev-vdW-DF2": 0.29, "PBE0-D3(BJ)": 0.14}, "top": {"r²SCAN+rVV10": 0.58, "r²SCAN": 0.94, "rev-vdW-DF2": 0.68, "PBE0-D3(BJ)": 0.59}, "products": {"r²SCAN+rVV10": 0.35, "r²SCAN": 0.71, "rev-vdW-DF2": 0.37, "PBE0-D3(BJ)": 0.33}}, "barrier_eV": {"r²SCAN+rVV10": 0.44, "r²SCAN": 0.44, "rev-vdW-DF2": 0.39, "PBE0-D3(BJ)": 0.45}, "r²SCAN+rVV10": {"zero-point_energies_to_add_eV": {"before the top": 0.05, "top": 0.03, "products": 0.15}, "bare_film": {"M's_neighbours_Å": "O 1.61, O 1.62, O 1.62, O 1.64", "X's_neighbours_Å": "Si 1.62, Si 1.64", "angles_at_X_from_M_degrees": [122], "distances_Å": {"M–X": 1.62}, "Bader_charges": {"M": 3.26, "X": -1.61}, "gap_at_Γ_eV": {"r²SCAN+rVV10": 6.28, "PBE0-D3(BJ)": 8.31}}, "before the top": {"distances_Å": {"M–X": 1.64, "M–Y": 3.56, "Y–H": 1.44, "X–H": 1.83}, "Bader_charges": {"M": 3.26, "X": -1.61, "Y": -0.21, "H": 0.24}, "Y's_neighbours_Å": "H 1.44", "gap_at_Γ_eV": {"r²SCAN+rVV10": 5.3, "PBE0-D3(BJ)": 7.03}}, "top": {"distances_Å": {"M–X": 1.73, "M–Y": 2.84, "Y–H": 1.78, "X–H": 1.12}, "Bader_charges": {"M": 3.21, "X": -1.56, "Y": -0.59, "H": 0.58}, "gap_at_Γ_eV": {"r²SCAN+rVV10": 4.73, "PBE0-D3(BJ)": 6.39}}, "products": {"distances_Å": {"M–X": 1.82, "M–Y": 2.37, "Y–H": 2.4, "X–H": 1.0}, "Bader_charges": {"M": 3.18, "X": -1.55, "Y": -0.69, "H": 0.7}, "Y's_neighbours_Å": "Si 2.37", "gap_at_Γ_eV": {"r²SCAN+rVV10": 4.83, "PBE0-D3(BJ)": 6.54}}, "atoms_about_M_at_the_top_Å": "Si(M) 0.00 0.00 0.00; O -0.04 0.09 1.61; O -1.56 -0.34 -0.37; O 0.32 1.42 -0.75; O(X) 0.48 -1.40 -0.90; H(H) 1.59 -1.41 -0.72; Br(Y) 2.79 -0.51 0.24; Si -2.75 0.73 -0.36; Si -0.65 2.73 -0.93; Si -0.47 -2.22 -2.02; O -1.29 -1.14 -2.91; O 2.12 0.96 2.69; O -1.36 -3.32 -1.27; O 0.59 -2.93 -3.02; O 3.17 -2.13 -2.35; O 2.40 -3.96 -0.61", "rates": {"25 °C": {"log10_prefactor_per_s": 12.4, "log10_rate_once_there_per_s": 5.0, "log10_rate_at_1_bar_per_s": -5.6, "its_range_over_the_methods": [-11.6, -5.6], "free_energy_of_reaction_eV": 0.95}, "400 °C": {"log10_prefactor_per_s": 12.2, "log10_rate_once_there_per_s": 8.9, "log10_rate_at_1_bar_per_s": 0.1, "its_range_over_the_methods": [-2.6, 0.1], "free_energy_of_reaction_eV": 1.55}, "900 °C": {"log10_prefactor_per_s": 12.1, "log10_rate_once_there_per_s": 10.2, "log10_rate_at_1_bar_per_s": 2.2, "its_range_over_the_methods": [0.7, 2.2], "free_energy_of_reaction_eV": 2.32}}}}, {"cell": 2, "atoms_M_and_X": [28, 67], "chosen_for": "being typical", "outcome": "The path has 3 saddles. The barrier counts from another minimum of the molecule's, which lies 0.07 eV under the path's start. M and X stay bonded in the products.", "over_the_free_gas_and_the_bare_film_eV": {"before the top": {"r²SCAN+rVV10": 0.02, "r²SCAN": 0.36, "rev-vdW-DF2": 0.13, "PBE0-D3(BJ)": -0.01}, "top": {"r²SCAN+rVV10": 1.96, "r²SCAN": 2.32, "rev-vdW-DF2": 2.08, "PBE0-D3(BJ)": 1.98}, "products": {"r²SCAN+rVV10": 1.5, "r²SCAN": 1.86, "rev-vdW-DF2": 1.54, "PBE0-D3(BJ)": 1.46}}, "barrier_eV": {"r²SCAN+rVV10": 1.94, "r²SCAN": 1.97, "rev-vdW-DF2": 1.95, "PBE0-D3(BJ)": 1.99}, "r²SCAN+rVV10": {"zero-point_energies_to_add_eV": {"before the top": 0.05, "top": 0.13, "products": 0.15}, "top's_imaginary_wavenumber_with_the_rest_of_the_film_held_per_cm": 592, "each_step's_start,_saddle_and_end_over_the_path's_start,_at_the_search's_settings,_eV": [[0.0, 1.9, -0.03], [-0.11, 1.5, 1.37], [1.37, 1.41, 1.41]], "bare_film": {"M's_neighbours_Å": "O 1.60, O 1.62, O 1.62, O 1.62", "X's_neighbours_Å": "Si 1.60, Si 1.61", "angles_at_X_from_M_degrees": [147], "distances_Å": {"M–X": 1.6}, "Bader_charges": {"M": 3.27, "X": -1.63}, "gap_at_Γ_eV": {"r²SCAN+rVV10": 6.28, "PBE0-D3(BJ)": 8.31}}, "before the top": {"distances_Å": {"M–X": 1.6, "M–Y": 4.03, "Y–H": 1.44, "X–H": 4.18}, "Bader_charges": {"M": 3.27, "X": -1.63, "Y": -0.19, "H": 0.21}, "Y's_neighbours_Å": "H 1.44", "gap_at_Γ_eV": {"r²SCAN+rVV10": 5.16, "PBE0-D3(BJ)": 6.89}}, "top": {"distances_Å": {"M–X": 1.72, "M–Y": 3.54, "Y–H": 2.55, "X–H": 1.0}, "Bader_charges": {"M": 3.26, "X": -1.55, "Y": -0.74, "H": 0.68}, "gap_at_Γ_eV": {"r²SCAN+rVV10": 3.46, "PBE0-D3(BJ)": 5.06}}, "products": {"distances_Å": {"M–X": 1.78, "M–Y": 2.59, "Y–H": 3.84, "X–H": 0.98}, "Bader_charges": {"M": 3.21, "X": -1.53, "Y": -0.66, "H": 0.68}, "Y's_neighbours_Å": "Si 2.59", "gap_at_Γ_eV": {"r²SCAN+rVV10": 4.55, "PBE0-D3(BJ)": 6.23}}, "atoms_about_M_at_the_top_Å": "Si(M) 0.00 0.00 0.00; O -0.14 0.69 1.43; O -0.54 0.98 -1.13; O 1.41 -0.65 -0.37; O(X) -1.07 -1.34 -0.15; H(H) -1.74 -0.92 -0.76; Si -0.46 2.21 1.92; Si -2.14 -2.46 0.69; Br(Y) -3.47 0.36 0.61; O -2.23 -1.90 2.17; O -2.05 -1.68 -2.56; O -3.30 -2.57 -0.43; O -1.50 -3.93 0.75; Si -3.43 -2.39 -2.04", "rates": {"25 °C": {"log10_prefactor_per_s": 11.1, "log10_rate_once_there_per_s": -21.7, "log10_rate_at_1_bar_per_s": -30.1, "its_range_over_the_methods": [-36.1, -30.1], "free_energy_of_reaction_eV": 2.11}, "400 °C": {"log10_prefactor_per_s": 11.8, "log10_rate_once_there_per_s": -2.7, "log10_rate_at_1_bar_per_s": -10.4, "its_range_over_the_methods": [-13.1, -10.4], "free_energy_of_reaction_eV": 2.7}, "900 °C": {"log10_prefactor_per_s": 12.0, "log10_rate_once_there_per_s": 3.7, "log10_rate_at_1_bar_per_s": -3.6, "its_range_over_the_methods": [-5.1, -3.6], "free_energy_of_reaction_eV": 3.47}}}, "doubts": ["Some of these results are doubtful; see the notes after them."], "notes_on_the_results": {"doubts": ["The path's stretches weren't all joined by saddles' own descents, so it may have a further hump."]}}, {"cell": 3, "atoms_M_and_X": [14, 43], "chosen_for": "being typical", "outcome": "The path has one saddle. M and X stay bonded in the products.", "over_the_free_gas_and_the_bare_film_eV": {"before the top": {"r²SCAN+rVV10": 0.43, "r²SCAN": 0.78, "rev-vdW-DF2": 0.55, "PBE0-D3(BJ)": 0.45}, "top": {"r²SCAN+rVV10": 1.85, "r²SCAN": 2.21, "rev-vdW-DF2": 1.91, "PBE0-D3(BJ)": 1.83}, "products": {"r²SCAN+rVV10": 1.4, "r²SCAN": 1.76, "rev-vdW-DF2": 1.45, "PBE0-D3(BJ)": 1.39}}, "barrier_eV": {"r²SCAN+rVV10": 1.42, "r²SCAN": 1.42, "rev-vdW-DF2": 1.36, "PBE0-D3(BJ)": 1.38}, "r²SCAN+rVV10": {"zero-point_energies_to_add_eV": {"before the top": 0.06, "top": 0.14, "products": 0.15}, "top's_imaginary_wavenumber_with_the_rest_of_the_film_held_per_cm": 37, "bare_film": {"M's_neighbours_Å": "O 1.60, O 1.60, O 1.62, O 1.64", "X's_neighbours_Å": "Si 1.60, Si 1.60", "angles_at_X_from_M_degrees": [155], "distances_Å": {"M–X": 1.6}, "Bader_charges": {"M": 3.26, "X": -1.64}, "gap_at_Γ_eV": {"r²SCAN+rVV10": 6.28, "PBE0-D3(BJ)": 8.31}}, "before the top": {"distances_Å": {"M–X": 1.59, "M–Y": 3.81, "Y–H": 1.43, "X–H": 2.92}, "Bader_charges": {"M": 3.27, "X": -1.64, "Y": -0.1, "H": 0.14}, "Y's_neighbours_Å": "H 1.43", "gap_at_Γ_eV": {"r²SCAN+rVV10": 5.55, "PBE0-D3(BJ)": 7.3}}, "top": {"distances_Å": {"M–X": 1.79, "M–Y": 2.74, "Y–H": 2.76, "X–H": 0.98}, "Bader_charges": {"M": 3.2, "X": -1.51, "Y": -0.69, "H": 0.68}, "gap_at_Γ_eV": {"r²SCAN+rVV10": 4.33, "PBE0-D3(BJ)": 6.0}}, "products": {"distances_Å": {"M–X": 1.79, "M–Y": 2.44, "Y–H": 3.82, "X–H": 0.98}, "Bader_charges": {"M": 3.19, "X": -1.52, "Y": -0.69, "H": 0.68}, "Y's_neighbours_Å": "Si 2.44", "gap_at_Γ_eV": {"r²SCAN+rVV10": 4.79, "PBE0-D3(BJ)": 6.49}}, "atoms_about_M_at_the_top_Å": "Si(M) 0.00 0.00 0.00; O 0.87 1.20 -0.62; O -1.40 0.08 0.84; O -0.46 -0.74 -1.39; O(X) 1.23 -1.24 0.36; H(H) 2.06 -0.74 0.25; Br(Y) 1.21 0.94 2.27; Si -2.89 0.15 0.16; Si 1.60 -2.38 1.61; O 0.97 -2.03 3.04; O 0.96 -3.75 1.06; O 3.19 -2.14 1.61", "rates": {"25 °C": {"log10_prefactor_per_s": 11.1, "log10_rate_once_there_per_s": -13.0, "log10_rate_at_1_bar_per_s": -28.7, "its_range_over_the_methods": [-34.8, -28.5], "free_energy_of_reaction_eV": 2.01}, "400 °C": {"log10_prefactor_per_s": 11.7, "log10_rate_once_there_per_s": 1.1, "log10_rate_at_1_bar_per_s": -10.0, "its_range_over_the_methods": [-12.7, -9.9], "free_energy_of_reaction_eV": 2.61}, "900 °C": {"log10_prefactor_per_s": 11.9, "log10_rate_once_there_per_s": 5.8, "log10_rate_at_1_bar_per_s": -3.6, "its_range_over_the_methods": [-5.1, -3.5], "free_energy_of_reaction_eV": 3.37}}}}, {"cell": 3, "atoms_M_and_X": [23, 51], "chosen_for": "a low top", "outcome": "The path has 2 saddles. With the rest of the film held, the reacting atoms have no unstable vibration at the top, so their softest stands in for it, and any rate is rougher.", "over_the_free_gas_and_the_bare_film_eV": {"before the top": {"r²SCAN+rVV10": -0.26, "r²SCAN": 0.06, "rev-vdW-DF2": -0.17, "PBE0-D3(BJ)": -0.26}, "top": {"r²SCAN+rVV10": 0.63, "r²SCAN": 0.95, "rev-vdW-DF2": 0.62, "PBE0-D3(BJ)": 0.6}, "products": {"r²SCAN+rVV10": 0.49, "r²SCAN": 0.8, "rev-vdW-DF2": 0.55, "PBE0-D3(BJ)": 0.45}}, "barrier_eV": {"r²SCAN+rVV10": 0.89, "r²SCAN": 0.89, "rev-vdW-DF2": 0.8, "PBE0-D3(BJ)": 0.86}, "r²SCAN+rVV10": {"zero-point_energies_to_add_eV": {"before the top": 0.06, "top": 0.12, "products": 0.12}, "each_step's_start,_saddle_and_end_over_the_path's_start,_at_the_search's_settings,_eV": [[0.0, 0.86, 0.85], [0.85, 0.89, 0.75]], "bare_film": {"M's_neighbours_Å": "O 1.59, O 1.63, O 1.63, O 1.64", "X's_neighbours_Å": "Si 1.64, Si 1.65", "angles_at_X_from_M_degrees": [113], "distances_Å": {"M–X": 1.64}, "Bader_charges": {"M": 3.25, "X": -1.63}, "gap_at_Γ_eV": {"r²SCAN+rVV10": 6.28, "PBE0-D3(BJ)": 8.31}}, "before the top": {"distances_Å": {"M–X": 1.65, "M–Y": 3.57, "Y–H": 1.43, "X–H": 2.67}, "Bader_charges": {"M": 3.25, "X": -1.64, "Y": -0.16, "H": 0.17}, "Y's_neighbours_Å": "H 1.43", "gap_at_Γ_eV": {"r²SCAN+rVV10": 5.39, "PBE0-D3(BJ)": 7.09}}, "top": {"distances_Å": {"M–X": 2.21, "M–Y": 2.33, "Y–H": 2.34, "X–H": 0.97}, "Bader_charges": {"M": 3.12, "X": -1.5, "Y": -0.65, "H": 0.66}, "gap_at_Γ_eV": {"r²SCAN+rVV10": 5.19, "PBE0-D3(BJ)": 6.9}}, "products": {"distances_Å": {"M–X": 3.51, "M–Y": 2.26, "Y–H": 2.07, "X–H": 0.97}, "Bader_charges": {"M": 3.14, "X": -1.48, "Y": -0.66, "H": 0.63}, "Y's_neighbours_Å": "Si 2.26", "gap_at_Γ_eV": {"r²SCAN+rVV10": 5.85, "PBE0-D3(BJ)": 7.61}}, "atoms_about_M_at_the_top_Å": "Si(M) 0.00 0.00 0.00; O 0.45 -1.43 0.63; O 0.04 1.23 1.06; O 1.34 0.25 -0.94; O(X) -0.87 1.28 -1.58; Br(Y) -2.28 -0.44 0.11; H(H) -1.81 1.33 -1.34; Si 0.72 2.68 0.89; Si 0.03 2.61 -1.99; O 0.62 3.23 -0.63; O 1.25 2.02 -2.86; O -0.92 3.69 -2.69; O -2.72 3.97 -0.71; Si -2.45 4.08 -2.30; O -3.40 2.97 -2.94", "rates": {"25 °C": {"log10_prefactor_per_s": 10.9, "log10_rate_once_there_per_s": -4.2, "log10_rate_at_1_bar_per_s": -8.0, "its_range_over_the_methods": [-13.3, -7.5], "free_energy_of_reaction_eV": 1.06}, "400 °C": {"log10_prefactor_per_s": 11.5, "log10_rate_once_there_per_s": 4.8, "log10_rate_at_1_bar_per_s": -0.8, "its_range_over_the_methods": [-3.2, -0.6], "free_energy_of_reaction_eV": 1.61}, "900 °C": {"log10_prefactor_per_s": 11.7, "log10_rate_once_there_per_s": 7.9, "log10_rate_at_1_bar_per_s": 1.7, "its_range_over_the_methods": [0.4, 1.9], "free_energy_of_reaction_eV": 2.31}}}}], "run_times": ["r²SCAN+rVV10 relaxation of the film alone, in VASP, 3 runs (108 atoms): 286 to 429 s each on 16 vCPUs (AMD EPYC, Intel Xeon).", "a search for the reaction's paths with the learned potential PET-MAD and D3(BJ), 3 runs (110 atoms): 3,472 to 5,657 s each on 8 vCPUs (Intel Xeon).", "r²SCAN+rVV10 search for the saddle and its two sides, in VASP, with the learned potential PET-MAD choosing the steps, 6 runs (110 atoms): 1,047 to 5,152 s each on 16 vCPUs (AMD EPYC, Intel Xeon).", "r²SCAN+rVV10 relaxation of the products, in VASP, with the learned potential PET-MAD choosing the steps, 6 runs (110 atoms): 213 to 657 s each on 16 vCPUs (AMD EPYC, Intel Xeon).", "single points in r²SCAN+rVV10, then rev-vdW-DF2, then r²SCAN, then PBE0-D3(BJ), in VASP, 21 runs (2 to 110 atoms): 338 to 2,000 s each on 16 vCPUs (AMD EPYC, Intel Xeon).", "r²SCAN+rVV10 vibrations of the reacting atoms, by finite differences, in VASP, 24 runs (108 to 110 atoms): 518 to 2,203 s each on 16 vCPUs (AMD EPYC, Intel Xeon).", "r²SCAN+rVV10 single points with no spin, opposed spins and as a triplet, in VASP, 12 runs (110 atoms): 488 to 1,953 s each on 16 vCPUs (AMD EPYC, Intel Xeon).", "r²SCAN+rVV10 relaxation of the film once the gas is taken out, in VASP, with the learned potential PET-MAD choosing the steps, 6 runs (108 atoms): 225 to 517 s each on 16 vCPUs (AMD EPYC, Intel Xeon).", "r²SCAN+rVV10 relaxation and vibrations of the free gas, in VASP (2 atoms): 370 s on 16 vCPUs (AMD EPYC)."]}